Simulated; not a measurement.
{"formula": "CuCmO2", "space_group": "R-3m", "property": "effective masses", "method": {"name": "r²SCAN without spin–orbit coupling or phonons, as the bare bands' conductivity masses, averaged over each edge's carriers at 300 K", "program": "The DFT code and BoltzTraP2 26.3.1"}, "notes": ["A carrier's mass is the harmonic mean over directions.", "The distance to the next band is the least at one k-point, among the states within 0.1 eV of the edge.", "The masses are averaged over magnetic domains.", "The moments are held in their order, which a real crystal may have lost at 300 K. Another order, even of nearly the same energy, can halve or double a heavy mass.", "The magnetic cell is 4 times as large as the crystal's primitive cell. That folds the bands, so the next band can be the same one, brought from another wavevector.", "In reality an actinide's 5f bands are much changed by spin–orbit coupling and by correlation, which are left out, so the figures for any edge that is made of them are only a rough guide.", "The remaining notes are on the crystal's structure and ground state.", "Nearly all the compounds of Cm from which the hull is built are copies of like elements' compounds, so a missing competing phase is likelier than usual.", "r²SCAN binds monovalent Cu in oxides too weakly against divalent Cu and the metal, by about 0.1 eV for each Cu atom in our test against measurement. So it makes Cu₂O unstable against CuO and Cu, though the real one is stable.", "A non-collinear magnetic order, of which none was calculated, may be lower.", "The gap in r²SCAN is typically 20 to 30% too narrow, by our tests.", "With spin–orbit coupling a gap in r²SCAN is usually too narrow, so it needn't be nearer the real one than the gap without.", "r²SCAN can choose the wrong magnetic order, or give one to a crystal that really has none."], "caution": "Some of these results are doubtful; see the notes after them.", "values": {"electron_mass_mₑ": 0.76, "electron_masses_by_direction_mₑ": {"in the ab plane": 0.81, "along c": 0.68}, "electron_density_of_states_mass_mₑ": 0.74, "effective_density_of_conduction_states_at_300_K_per_cm3": 1.6e+19, "distance_to_the_next_conduction_band_of_its_spin_eV": 0.36, "hole_mass_mₑ": 3.9, "hole_masses_by_direction_mₑ": {"in the ab plane": 6.8, "along c": 2.1}, "hole_density_of_states_mass_mₑ": 11, "effective_density_of_valence_states_at_300_K_per_cm3": 8.8e+20, "distance_to_the_next_valence_band_of_its_spin_eV": 0.0}, "structure": {"cell": {"a": 3.696, "c": 17.047}, "sites": [["Cu", "3a", 0, 0, 0], ["Cm", "3b", 0, 0, 0.5], ["O", "6c", 0, 0, 0.1056]], "relaxed_in": "r²SCAN", "starting_structure": "a guess, made by putting other elements into another crystal's structure, with its cell estimated from like compounds, by learned potentials and a fit to DFT's volumes"}, "ground_state": {"method": "r²SCAN", "program": "dft", "energy_above_hull_meV_per_atom": 44, "magnetic_order": "antiferromagnetic"}, "notes_on_the_results": {"on_the_method": {"known_error": "We have no test on magnets or on bands as narrow as its holes', whose masses depend strongly on the functional, and whose real carriers often hop as small polarons."}}, "run_times": {"this_property": ["r²SCAN single point with band energies, 5 runs (16 atoms, 216 k-points, spin-polarised): from 58 s (bands at 63 k-points) to 2.7 min (bands at 320 k-points) on 16 vCPUs (Intel Xeon), summing to 9.2 min.", "BoltzTraP2, band interpolation and Boltzmann transport (16 atoms, 22 bands, 573 irreducible k-points): 9 s on 4 vCPUs (AMD EPYC).", "Together these used 2.5 vCPU-hours."]}}